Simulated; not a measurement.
{"formula": "ZrSi", "space_group": "Cmcm", "property": "lattice thermal conductivity", "of": {"temperature_K": 600}, "method": {"name": "the phonons' Boltzmann equation with three-phonon, four-phonon and isotope scattering but none by electrons, and wave-like tunnelling between branches, on forces from r²SCAN", "program": "The DFT code, phono3py 4.13 and FourPhonon 1.3, with our own scripts for the force constants", "known_error": "In our test on six metals, against the lattice's part in published calculations that have the electrons' scattering, three came within 15% and three were about 2 to 4 times too high, and four carbides and nitrides that we checked for their high values were 4 to 9 times too high."}, "notes": ["The conductivity is a mean over directions, for the perfect lattice as it is at 0 K, whether or not that survives to this temperature.", "The force constants were fitted to the forces in 128 randomly displaced supercells, without the long-range forces of Born charges, which need a gap.", "In r²SCAN the crystal has no gap, or one of under 0.1 eV. Heat that electrons carry, which is most of a good metal's, is left out, and so is their scattering of phonons. In our test, InAs, InSb and black phosphorus, whose calculated gaps are under 0.1 eV, came within 13% of their measured conductivities. Cu, TiC and θ-TaN came within 15% of the lattice's part in published calculations that have that scattering, but W was 4 times as high. Al was about 2 to 3.5 times as high as published even without it.", "The strongest bonds set the cubic forces' share, which says little of a loosely held atom.", "The carriers' medians are weighted by the heat that each mode carries, and that of the free path needn't be the product of the other two. These medians follow whichever modes still carry the heat, so more scattering can raise them.", "Branches are counted from the lowest at each wavevector.", "The phonons' mesh has 4,046 wavevectors, and a listed mode's share of the heat is that of all its equivalent wavevectors together. The modes nearest Γ also stand for the longer waves that the mesh misses, so their shares, and those of the lowest frequencies, depend on the mesh.", "Tunnelling between branches is in the conductivity, and is left out of the shares of the heat and of the medians. Tunnelling isn't calculated again for any figure in grains, with one isotope or without four-phonon scattering.", "The grains' walls are taken to scatter every phonon.", "The heat capacity and the diffusivity too are the vibrations' alone.", "The supercells' electrons are smeared by 0.2 eV, which weakens any anomaly that comes from the Fermi surface.", "Wavevectors q are in the reciprocal axes of the conventional cell."], "values": {"conductivity_W_per_m_K": 17, "conductivity_by_axis_W_per_m_K": {"a": 16, "b": 15, "c": 19}, "isotopically_pure_conductivity_W_per_m_K": 18, "conductivity_in_100_nm_grains_W_per_m_K": 10, "lattice_thermal_diffusivity_mm2_per_s": 7.4, "isochoric_heat_capacity_MJ_per_m3_K": 2.27, "heat_carriers": {"median_free_path_nm": 53, "median_speed_km_per_s": 3.9, "median_lifetime_ps": 11, "percent_of_heat_capacity_that_carries_half_the_heat": 1.9}, "frequency_below_which_heat_is_carried_cm-1": {"50%": 99, "90%": 164}, "percent_of_heat_by_frequency_cm-1": {"0 to 40": 10, "40 to 60": 11, "60 to 80": 17, "80 to 100": 12, "100 to 120": 12, "120 to 140": 15, "140 to 160": 11, "160 to 180": 7, "over 180": 5}, "percent_of_heat_by_branch": {"1": 37, "2": 24, "3": 32, "4": 3, "5": 2, "6": 1, "7 to 12": 2}, "modes_that_carry_the_most_heat": [{"branch": 3, "at": "q = (0, 1/7, 1/17)", "equivalent_wavevectors": 4, "frequency_cm-1": 48, "speed_km_per_s": 6.7, "lifetime_ps": 98, "percent_of_heat": 2.4}, {"branch": 3, "at": "q = (1/17, 0, 0)", "equivalent_wavevectors": 2, "frequency_cm-1": 33, "speed_km_per_s": 6.2, "lifetime_ps": 160, "percent_of_heat": 2.1}, {"branch": 3, "at": "q = (0, 0, 1/17)", "equivalent_wavevectors": 2, "frequency_cm-1": 35, "speed_km_per_s": 6.7, "lifetime_ps": 120, "percent_of_heat": 1.9}, {"branch": 3, "at": "q = (0, 1/7, 0)", "equivalent_wavevectors": 2, "frequency_cm-1": 37, "speed_km_per_s": 7.6, "lifetime_ps": 87, "percent_of_heat": 1.5}, {"branch": 3, "at": "q = (1/17, 1/7, 0)", "equivalent_wavevectors": 4, "frequency_cm-1": 48, "speed_km_per_s": 6.8, "lifetime_ps": 49, "percent_of_heat": 1.2}, {"branch": 3, "at": "q = (0, 1/7, 2/17)", "equivalent_wavevectors": 4, "frequency_cm-1": 75, "speed_km_per_s": 6.3, "lifetime_ps": 63, "percent_of_heat": 1.1}, {"branch": 3, "at": "q = (1/17, 1/7, 1/17)", "equivalent_wavevectors": 8, "frequency_cm-1": 63, "speed_km_per_s": 7.0, "lifetime_ps": 21, "percent_of_heat": 1.0}, {"branch": 3, "at": "q = (2/17, 1/7, 0)", "equivalent_wavevectors": 4, "frequency_cm-1": 73, "speed_km_per_s": 6.1, "lifetime_ps": 50, "percent_of_heat": 0.8}], "heat_capacity_weighted_anharmonic_linewidth_percent_of_frequency": 0.75, "cubic_forces_at_classical_thermal_displacements_percent_of_harmonic": 17, "four_phonon_percent_of_heat_carrying_phonons_scattering": 5, "tunnelling_percent_of_conductivity": 1}, "structure": {"cell": {"a": 3.768, "b": 9.945, "c": 3.761}, "sites": [["Zr", "4c", 0, 0.1451, 0.25], ["Si", "4c", 0, 0.4221, 0.25]], "relaxed_in": "r²SCAN", "starting_structure": "a measured one from the Crystallography Open Database"}, "ground_state": {"method": "r²SCAN", "program": "dft", "energy_above_hull_meV_per_atom": 0, "magnetic_order": "none"}, "notes_on_the_results": {"notes": ["The conductivity would be 6% higher without four-phonon scattering, and 2% lower in the relaxation-time approximation.", "Our own correction for the longest sound waves, which phono3py's mesh samples poorly, gives 6% of the conductivity.", "A separate calculation of its harmonic spectrum, by frozen waves, found no imaginary mode at its own wavevectors."]}, "run_times": {"this_property": ["Drawing of randomly displaced supercells: 1 s on 4 vCPUs (Intel Xeon).", "r²SCAN single point, 118 runs: from 7 s (32 atoms, 3×3×3 k-mesh) to 52 s (32 atoms, 72 k-points) on 16 vCPUs, summing to 35 min.", "r²SCAN single point, 14 runs (16 atoms): from 25 s (60 k-points) to 46 s (4×4×4 k-mesh) on 4 vCPUs (Intel Xeon), summing to 8.4 min.", "phono3py and FourPhonon, phonon Boltzmann transport with three-phonon scattering and randomly sampled four-phonon processes, after a fit of force constants to given forces (4 atoms, 4,046 three-phonon q-points): 6.0 min on 16 vCPUs (AMD EPYC).", "Together these used 12 vCPU-hours."]}}